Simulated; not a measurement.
{"formula": "Cs4CaU3O12", "space_group": "Im-3m", "property": "electric field gradients and quadrupole couplings", "method": {"name": "r²SCAN", "program": "dft", "known_error": "In our tests on 74 crystals, 83 quadrupole couplings of various elements lay typically 10% from the measured ones, and within 25% four times in five, though small ones can be far off."}, "notes": ["The gradients are for atoms at rest. Vzz is the tensor's principal value of largest size. A coupling is the size of eQVzz/h, for the isotope's tabulated quadrupole moment Q (Stone, IAEA, INDC(NDS)-0833, 2021). A site's number counts its element's sites in the structure's order. The gradients are calculated with harder PAW data than usual, which can change the gradients at elements other than U by about a tenth.", "Spin–orbit coupling is left out, which can move the gradients at and beside U. In our tests it moved some heavy elements' by next to nothing, and Bi's in Bi₂Se₃ by over half.", "The remaining notes are on the crystal's structure and ground state.", "Where empty 5f levels set the gap, that in r²SCAN can be far narrower than a hybrid functional's, and we haven't tested it against measurement.", "With spin–orbit coupling a gap in r²SCAN is usually too narrow, so it needn't be nearer the real one than the gap without."], "structure": {"cell": {"a": 8.823}, "sites": [["Cs", "8c", 0.25, 0.25, 0.25], ["Ca", "2a", 0, 0, 0], ["U", "6b", 0, 0.5, 0.5], ["O", "12d", 0.25, 0, 0.5], ["O", "12e", 0.2793, 0, 0]], "relaxed_in": "r²SCAN", "starting_structure": "a calculated one from the Alexandria database"}, "values": {"sites": {"Cs": {"Vzz_1e21_V_per_m2": 5.9, "asymmetry": 0.0, "isotope": "133Cs", "quadrupole_coupling_size_MHz": 0.489, "highest_NQR_line_MHz": 0.105}, "Ca": {"Vzz_1e21_V_per_m2": 0.0}, "U": {"Vzz_1e21_V_per_m2": 27.2, "asymmetry": 0.0, "Vzz_axis": "along ⟨100⟩ (towards a neighbouring O)"}, "O1": {"Vzz_1e21_V_per_m2": 3.06, "asymmetry": 0.0, "isotope": "17O", "quadrupole_coupling_size_MHz": 1.89, "highest_NQR_line_MHz": 0.568}, "O2": {"Vzz_1e21_V_per_m2": 2.41, "asymmetry": 0.0, "isotope": "17O", "quadrupole_coupling_size_MHz": 1.49, "highest_NQR_line_MHz": 0.448}}}, "ground_state": {"method": "r²SCAN", "program": "dft", "energy_above_hull_meV_per_atom": 37, "magnetic_order": "none"}, "notes_on_the_results": {"notes": ["Among the atoms of U, Vzz lies along 3 different directions."]}, "run_times": {"this_property": ["r²SCAN single point with electric field gradients (20 atoms, 5×5×5 k-mesh, 800 eV cutoff): 1.9 min on 4 vCPUs (Intel Xeon)."]}}